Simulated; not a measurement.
{"series": "H beside an impurity on one N site of Al₀.₂₅Ga₀.₇₅N (at N104) in a stack of Si₃N₄ on the polar faces of Al₀.₂₅Ga₀.₇₅N, by the impurity", "what_changes": "the impurity", "about": "These values are gathered from the members' own records, and the series may have further members that aren't given here. A pair of members is compared in the methods that have both. The methods disagree on it if two put it in opposite orders, each by more than any stated margin, and it's otherwise too close to tell if one is within that margin. Signs are counted likewise. A percentage is null where the mean size is within the margin. Agreement between methods doesn't show that they're right.", "quantities": [{"quantity": "the binding energy against the free atoms or radicals, in eV, with the Fermi level at mid-gap in Al₀.₂₅Ga₀.₇₅N", "methods_and_checks": ["Plane-wave PAW DFT, with waves that fade out about a cutoff of 510 eV and end at 561, the one k-point (¼, ¼, ¼) and 0.01 eV of Gaussian smearing. The meta-GGA r²SCAN and the screened hybrid HSE06 each relaxed all the atoms, at a fixed lattice. The learned potential PET-MAD proposed the forms. Each defect is in its lowest held charge, and a group such as OH is whole unless a note says otherwise. A layer's band edges are calculated apart, in the same functional on a k-mesh, and lined up by the potential at its inner atoms. They are the bulk material's, and lack a thin layer's confinement, though a monolayer's are those of the lone sheet. A crystal's have r²SCAN's shift from spin–orbit coupling, which nothing else has, and a glass's lie in the tails of its bands. Against 10 measured activation energies of H₂'s reaction with dangling bonds and of the H's loss, with zero-point terms, HSE06 was 0.35 eV off on average (16% of their size). That missed our marks, but beat predicting no change between like cases. The others' mean misses were: HISS 0.36 eV (17%), r²SCAN 0.39 eV (18%). At the Si and Ge of a channel, its barriers counted from H₂ in the gas were on average 0.33 eV too low (21%), and its energies to free an H atom 0.48 eV too high (18%). Some of the measured barriers count from H₂ dissolved in the oxide, which could move that first error by 0.1 eV (6%) either way. Those are all in Si, SiGe, SiC or SiO₂, and no other material's, passivant's or step's energy was checked. r²SCAN's anharmonic X–H stretches were on average 2.6% from 12 measured ones, some of them on free surfaces. That failed our check, as it did no better between like cases than predicting no change. Against 10 measured levels of dangling bonds at Si and SiC under SiO₂, HSE06 was 0.58 eV off on average (28% of the gap). That failed our check, as it did no better between like cases than predicting no change. On Si its +1/0 levels were on average 0.31 eV too low (28%), and its 0/−1 levels 0.13 eV too high (12%). On SiC those of a C adatom over a second-layer C, which may not be the measured centre, were 2.01 eV too high (62%). On the hollow site, which was tried afterwards, its +1/0 level was 0.43 eV too low (13%), and its 0/−1 level 0.92 eV too high (28%). Against 46 measured levels of main-group defects in bulk crystals, placed in the middle of such stacks' channels, HSE06 gave a value for 43, and was 0.13 eV off on average (7% of the gap). That missed our marks, but beat predicting no change between like cases. Against 24 measured levels of transition metals placed likewise, HSE06 was 0.18 eV off on average (13% of the gap). That passed our check. Against 9 measured levels in insulators, which are less surely assigned, HSE06 gave a value for 7, and was 0.54 eV off on average (8% of the insulator's calculated gap), mostly too low. That missed our marks, but beat predicting no change between like cases. Against 36 measured valence offsets at insulators, HSE06 was 0.73 eV off on average (36% of their size), mostly too low. That missed our marks, but beat predicting no change between like cases. HSE06's isotropic hyperfine couplings were a median of 22% from 9 measured ones. That missed our marks, but beat predicting no change between like cases. For Si₃N₄ on the polar faces of Al₀.₂₅Ga₀.₇₅N, the HSE06 barrier for holes from Al₀.₂₅Ga₀.₇₅N into amorphous Si₃N₄, at its (0001) face, is 0.83 eV (19% of the latter layer's calculated gap) under one laboratory's measurement. For Si₃N₄ on the polar faces of Al₀.₂₅Ga₀.₇₅N, the HSE06 barrier for electrons from Al₀.₂₅Ga₀.₇₅N into amorphous Si₃N₄, at its (0001) face, is 0.70 eV (94%) over one laboratory's measurement. At the nitride's K centre (a dangling bond on Si with three N behind it), HSE06 had the neutral's spin on that Si, as measured, at 6 of 6 sites, and the measured negative U at 2 of 6 sites (with no value at 1). The mean of its two levels was 1.22 eV too low (27% of the gap). This is no independent check. "], "members": [{"member": "F", "note": "At mid-gap HSE06 has the charge +2 when bare, and +1 with the passivant. With the passivant: In charge +2 the atoms ended in different forms in HSE06 and r²SCAN, so part of their difference is one of structure.", "HSE06": 1.71, "HISS": 1.78, "r²SCAN": 1.98}, {"member": "O", "note": "At mid-gap HSE06 has the charge +1 when bare, and +2 with the passivant. In HSE06's charge +2 and 0 the passivant isn't bonded to O293, as it is in the rest. A level between the two sorts moves the passivant, which may have a barrier.", "HSE06": 0.93, "HISS": 0.89, "r²SCAN": 0.82}, {"member": "Si", "note": "At mid-gap HSE06 has the charge +3 when bare, and +4 with the passivant. In HSE06's charge +6, +4, +3, +2, +1 and −2 the passivant isn't bonded to Si293, as it is in the rest. A level between the two sorts moves the passivant, which may have a barrier. Bare: In HSE06 these atoms have left their sites in the clean stack, by up to 3.2 Å: in charge +5, +4, +3 and +2, Si293 and Ga149; in charge +1, Si293 and Ga120. The energies and levels of such a charge include that rearrangement. With the passivant: In HSE06 these atoms have left their sites in the clean stack, by up to 3.2 Å: in charge +6, +4, +3 and +2, Si293 and Ga149. The energies and levels of such a charge include that rearrangement. ", "HSE06": 2.71, "HISS": 2.76, "r²SCAN": 2.55}], "agreement": {"margin": 0.05, "all methods": {"on_each_member's_sign": {"agree": 3, "disagree": 0}, "on_each_pair's_order": {"agree": 3, "disagree": 0}}, "HISS against HSE06": {"on_each_member's_sign": {"agree": 3, "disagree": 0}, "on_each_pair's_order": {"agree": 3, "disagree": 0}, "mean_difference": 0.0267, "mean_absolute_difference_as_percent_of_the_mean_size": 3.0, "mean_absolute_difference_in_changes_between_members_as_percent_of_their_mean_size": 6.2}, "r²SCAN against HSE06": {"on_each_member's_sign": {"agree": 3, "disagree": 0}, "on_each_pair's_order": {"agree": 3, "disagree": 0}, "mean_difference": 0.0, "mean_absolute_difference_as_percent_of_the_mean_size": 10.1, "mean_absolute_difference_in_changes_between_members_as_percent_of_their_mean_size": 24.2}}}, {"quantity": "the energy that passivation takes up, in eV, with atoms exchanged with their elements and the Fermi level at mid-gap in Al₀.₂₅Ga₀.₇₅N", "methods_and_checks": ["Plane-wave PAW DFT, with waves that fade out about a cutoff of 510 eV and end at 561, the one k-point (¼, ¼, ¼) and 0.01 eV of Gaussian smearing. The meta-GGA r²SCAN and the screened hybrid HSE06 each relaxed all the atoms, at a fixed lattice. The learned potential PET-MAD proposed the forms. Each defect is in its lowest held charge, and a group such as OH is whole unless a note says otherwise. A layer's band edges are calculated apart, in the same functional on a k-mesh, and lined up by the potential at its inner atoms. They are the bulk material's, and lack a thin layer's confinement, though a monolayer's are those of the lone sheet. A crystal's have r²SCAN's shift from spin–orbit coupling, which nothing else has, and a glass's lie in the tails of its bands. Against 10 measured activation energies of H₂'s reaction with dangling bonds and of the H's loss, with zero-point terms, HSE06 was 0.35 eV off on average (16% of their size). That missed our marks, but beat predicting no change between like cases. The others' mean misses were: HISS 0.36 eV (17%), r²SCAN 0.39 eV (18%). At the Si and Ge of a channel, its barriers counted from H₂ in the gas were on average 0.33 eV too low (21%), and its energies to free an H atom 0.48 eV too high (18%). Some of the measured barriers count from H₂ dissolved in the oxide, which could move that first error by 0.1 eV (6%) either way. Those are all in Si, SiGe, SiC or SiO₂, and no other material's, passivant's or step's energy was checked. r²SCAN's anharmonic X–H stretches were on average 2.6% from 12 measured ones, some of them on free surfaces. That failed our check, as it did no better between like cases than predicting no change. Against 10 measured levels of dangling bonds at Si and SiC under SiO₂, HSE06 was 0.58 eV off on average (28% of the gap). That failed our check, as it did no better between like cases than predicting no change. On Si its +1/0 levels were on average 0.31 eV too low (28%), and its 0/−1 levels 0.13 eV too high (12%). On SiC those of a C adatom over a second-layer C, which may not be the measured centre, were 2.01 eV too high (62%). On the hollow site, which was tried afterwards, its +1/0 level was 0.43 eV too low (13%), and its 0/−1 level 0.92 eV too high (28%). Against 46 measured levels of main-group defects in bulk crystals, placed in the middle of such stacks' channels, HSE06 gave a value for 43, and was 0.13 eV off on average (7% of the gap). That missed our marks, but beat predicting no change between like cases. Against 24 measured levels of transition metals placed likewise, HSE06 was 0.18 eV off on average (13% of the gap). That passed our check. Against 9 measured levels in insulators, which are less surely assigned, HSE06 gave a value for 7, and was 0.54 eV off on average (8% of the insulator's calculated gap), mostly too low. That missed our marks, but beat predicting no change between like cases. Against 36 measured valence offsets at insulators, HSE06 was 0.73 eV off on average (36% of their size), mostly too low. That missed our marks, but beat predicting no change between like cases. HSE06's isotropic hyperfine couplings were a median of 22% from 9 measured ones. That missed our marks, but beat predicting no change between like cases. For Si₃N₄ on the polar faces of Al₀.₂₅Ga₀.₇₅N, the HSE06 barrier for holes from Al₀.₂₅Ga₀.₇₅N into amorphous Si₃N₄, at its (0001) face, is 0.83 eV (19% of the latter layer's calculated gap) under one laboratory's measurement. For Si₃N₄ on the polar faces of Al₀.₂₅Ga₀.₇₅N, the HSE06 barrier for electrons from Al₀.₂₅Ga₀.₇₅N into amorphous Si₃N₄, at its (0001) face, is 0.70 eV (94%) over one laboratory's measurement. At the nitride's K centre (a dangling bond on Si with three N behind it), HSE06 had the neutral's spin on that Si, as measured, at 6 of 6 sites, and the measured negative U at 2 of 6 sites (with no value at 1). The mean of its two levels was 1.22 eV too low (27% of the gap). This is no independent check. "], "members": [{"member": "F", "note": "At mid-gap HSE06 has the charge +2 when bare, and +1 with the passivant. With the passivant: In charge +2 the atoms ended in different forms in HSE06 and r²SCAN, so part of their difference is one of structure.", "HSE06": 0.56, "HISS": 0.49, "r²SCAN": 0.35}, {"member": "O", "note": "At mid-gap HSE06 has the charge +1 when bare, and +2 with the passivant. In HSE06's charge +2 and 0 the passivant isn't bonded to O293, as it is in the rest. A level between the two sorts moves the passivant, which may have a barrier.", "HSE06": 1.34, "HISS": 1.37, "r²SCAN": 1.52}, {"member": "Si", "note": "At mid-gap HSE06 has the charge +3 when bare, and +4 with the passivant. In HSE06's charge +6, +4, +3, +2, +1 and −2 the passivant isn't bonded to Si293, as it is in the rest. A level between the two sorts moves the passivant, which may have a barrier. Bare: In HSE06 these atoms have left their sites in the clean stack, by up to 3.2 Å: in charge +5, +4, +3 and +2, Si293 and Ga149; in charge +1, Si293 and Ga120. The energies and levels of such a charge include that rearrangement. With the passivant: In HSE06 these atoms have left their sites in the clean stack, by up to 3.2 Å: in charge +6, +4, +3 and +2, Si293 and Ga149. The energies and levels of such a charge include that rearrangement. ", "HSE06": -0.44, "HISS": -0.49, "r²SCAN": -0.21}], "agreement": {"margin": 0.05, "all methods": {"on_each_member's_sign": {"agree": 3, "disagree": 0}, "on_each_pair's_order": {"agree": 3, "disagree": 0}}, "HISS against HSE06": {"on_each_member's_sign": {"agree": 3, "disagree": 0}, "on_each_pair's_order": {"agree": 3, "disagree": 0}, "mean_difference": -0.03, "mean_absolute_difference_as_percent_of_the_mean_size": 6.4, "mean_absolute_difference_in_changes_between_members_as_percent_of_their_mean_size": 5.6}, "r²SCAN against HSE06": {"on_each_member's_sign": {"agree": 3, "disagree": 0}, "on_each_pair's_order": {"agree": 3, "disagree": 0}, "mean_difference": 0.0667, "mean_absolute_difference_as_percent_of_the_mean_size": 26.5, "mean_absolute_difference_in_changes_between_members_as_percent_of_their_mean_size": 24.7}}}, {"quantity": "the level +3/+2 with the passivant, in eV over the valence edge of Al₀.₂₅Ga₀.₇₅N", "methods_and_checks": ["Plane-wave PAW DFT, with waves that fade out about a cutoff of 510 eV and end at 561, the one k-point (¼, ¼, ¼) and 0.01 eV of Gaussian smearing. The meta-GGA r²SCAN and the screened hybrid HSE06 each relaxed all the atoms, at a fixed lattice. The learned potential PET-MAD proposed the forms. Each defect is in its lowest held charge, and a group such as OH is whole unless a note says otherwise. A layer's band edges are calculated apart, in the same functional on a k-mesh, and lined up by the potential at its inner atoms. They are the bulk material's, and lack a thin layer's confinement, though a monolayer's are those of the lone sheet. A crystal's have r²SCAN's shift from spin–orbit coupling, which nothing else has, and a glass's lie in the tails of its bands. Against 10 measured activation energies of H₂'s reaction with dangling bonds and of the H's loss, with zero-point terms, HSE06 was 0.35 eV off on average (16% of their size). That missed our marks, but beat predicting no change between like cases. The others' mean misses were: HISS 0.36 eV (17%), r²SCAN 0.39 eV (18%). At the Si and Ge of a channel, its barriers counted from H₂ in the gas were on average 0.33 eV too low (21%), and its energies to free an H atom 0.48 eV too high (18%). Some of the measured barriers count from H₂ dissolved in the oxide, which could move that first error by 0.1 eV (6%) either way. Those are all in Si, SiGe, SiC or SiO₂, and no other material's, passivant's or step's energy was checked. r²SCAN's anharmonic X–H stretches were on average 2.6% from 12 measured ones, some of them on free surfaces. That failed our check, as it did no better between like cases than predicting no change. Against 10 measured levels of dangling bonds at Si and SiC under SiO₂, HSE06 was 0.58 eV off on average (28% of the gap). That failed our check, as it did no better between like cases than predicting no change. On Si its +1/0 levels were on average 0.31 eV too low (28%), and its 0/−1 levels 0.13 eV too high (12%). On SiC those of a C adatom over a second-layer C, which may not be the measured centre, were 2.01 eV too high (62%). On the hollow site, which was tried afterwards, its +1/0 level was 0.43 eV too low (13%), and its 0/−1 level 0.92 eV too high (28%). Against 46 measured levels of main-group defects in bulk crystals, placed in the middle of such stacks' channels, HSE06 gave a value for 43, and was 0.13 eV off on average (7% of the gap). That missed our marks, but beat predicting no change between like cases. Against 24 measured levels of transition metals placed likewise, HSE06 was 0.18 eV off on average (13% of the gap). That passed our check. Against 9 measured levels in insulators, which are less surely assigned, HSE06 gave a value for 7, and was 0.54 eV off on average (8% of the insulator's calculated gap), mostly too low. That missed our marks, but beat predicting no change between like cases. Against 36 measured valence offsets at insulators, HSE06 was 0.73 eV off on average (36% of their size), mostly too low. That missed our marks, but beat predicting no change between like cases. HSE06's isotropic hyperfine couplings were a median of 22% from 9 measured ones. That missed our marks, but beat predicting no change between like cases. For Si₃N₄ on the polar faces of Al₀.₂₅Ga₀.₇₅N, the HSE06 barrier for holes from Al₀.₂₅Ga₀.₇₅N into amorphous Si₃N₄, at its (0001) face, is 0.83 eV (19% of the latter layer's calculated gap) under one laboratory's measurement. For Si₃N₄ on the polar faces of Al₀.₂₅Ga₀.₇₅N, the HSE06 barrier for electrons from Al₀.₂₅Ga₀.₇₅N into amorphous Si₃N₄, at its (0001) face, is 0.70 eV (94%) over one laboratory's measurement. At the nitride's K centre (a dangling bond on Si with three N behind it), HSE06 had the neutral's spin on that Si, as measured, at 6 of 6 sites, and the measured negative U at 2 of 6 sites (with no value at 1). The mean of its two levels was 1.22 eV too low (27% of the gap). This is no independent check. "], "members": [{"member": "F", "note": "In HSE06 these two charges are never the lowest together. With the passivant: In charge +2 the atoms ended in different forms in HSE06 and r²SCAN, so part of their difference is one of structure.", "HSE06": 2.52, "HISS": 2.98, "TASK": 2.24, "r²SCAN": 1.88}, {"member": "Si", "note": "In HSE06 these two charges are never the lowest together. In HSE06's charge +6, +4, +3, +2, +1 and −2 the passivant isn't bonded to Si293, as it is in the rest. A level between the two sorts moves the passivant, which may have a barrier. Bare: In HSE06 these atoms have left their sites in the clean stack, by up to 3.2 Å: in charge +5, +4, +3 and +2, Si293 and Ga149; in charge +1, Si293 and Ga120. The energies and levels of such a charge include that rearrangement. With the passivant: In HSE06 these atoms have left their sites in the clean stack, by up to 3.2 Å: in charge +6, +4, +3 and +2, Si293 and Ga149. The energies and levels of such a charge include that rearrangement. ", "HSE06": 2.88, "HISS": 3.37, "TASK": 2.5, "r²SCAN": 2.33}], "agreement": {"margin": 0.05, "HISS against HSE06": {"on_each_member's_sign": {"agree": 2, "disagree": 0}, "on_each_pair's_order": {"agree": 1, "disagree": 0}, "mean_difference": 0.475, "mean_absolute_difference_as_percent_of_the_mean_size": 17.6, "mean_absolute_difference_in_changes_between_members_as_percent_of_their_mean_size": 8.3}, "TASK against HSE06": {"on_each_member's_sign": {"agree": 2, "disagree": 0}, "on_each_pair's_order": {"agree": 1, "disagree": 0}, "mean_difference": -0.33, "mean_absolute_difference_as_percent_of_the_mean_size": 12.2, "mean_absolute_difference_in_changes_between_members_as_percent_of_their_mean_size": 27.8}, "r²SCAN against HSE06": {"on_each_member's_sign": {"agree": 2, "disagree": 0}, "on_each_pair's_order": {"agree": 1, "disagree": 0}, "mean_difference": -0.595, "mean_absolute_difference_as_percent_of_the_mean_size": 22.0, "mean_absolute_difference_in_changes_between_members_as_percent_of_their_mean_size": 25.0}}}, {"quantity": "the level +2/+1 with the passivant, in eV over the valence edge of Al₀.₂₅Ga₀.₇₅N", "methods_and_checks": ["Plane-wave PAW DFT, with waves that fade out about a cutoff of 510 eV and end at 561, the one k-point (¼, ¼, ¼) and 0.01 eV of Gaussian smearing. The meta-GGA r²SCAN and the screened hybrid HSE06 each relaxed all the atoms, at a fixed lattice. The learned potential PET-MAD proposed the forms. Each defect is in its lowest held charge, and a group such as OH is whole unless a note says otherwise. A layer's band edges are calculated apart, in the same functional on a k-mesh, and lined up by the potential at its inner atoms. They are the bulk material's, and lack a thin layer's confinement, though a monolayer's are those of the lone sheet. A crystal's have r²SCAN's shift from spin–orbit coupling, which nothing else has, and a glass's lie in the tails of its bands. Against 10 measured activation energies of H₂'s reaction with dangling bonds and of the H's loss, with zero-point terms, HSE06 was 0.35 eV off on average (16% of their size). That missed our marks, but beat predicting no change between like cases. The others' mean misses were: HISS 0.36 eV (17%), r²SCAN 0.39 eV (18%). At the Si and Ge of a channel, its barriers counted from H₂ in the gas were on average 0.33 eV too low (21%), and its energies to free an H atom 0.48 eV too high (18%). Some of the measured barriers count from H₂ dissolved in the oxide, which could move that first error by 0.1 eV (6%) either way. Those are all in Si, SiGe, SiC or SiO₂, and no other material's, passivant's or step's energy was checked. r²SCAN's anharmonic X–H stretches were on average 2.6% from 12 measured ones, some of them on free surfaces. That failed our check, as it did no better between like cases than predicting no change. Against 10 measured levels of dangling bonds at Si and SiC under SiO₂, HSE06 was 0.58 eV off on average (28% of the gap). That failed our check, as it did no better between like cases than predicting no change. On Si its +1/0 levels were on average 0.31 eV too low (28%), and its 0/−1 levels 0.13 eV too high (12%). On SiC those of a C adatom over a second-layer C, which may not be the measured centre, were 2.01 eV too high (62%). On the hollow site, which was tried afterwards, its +1/0 level was 0.43 eV too low (13%), and its 0/−1 level 0.92 eV too high (28%). Against 46 measured levels of main-group defects in bulk crystals, placed in the middle of such stacks' channels, HSE06 gave a value for 43, and was 0.13 eV off on average (7% of the gap). That missed our marks, but beat predicting no change between like cases. Against 24 measured levels of transition metals placed likewise, HSE06 was 0.18 eV off on average (13% of the gap). That passed our check. Against 9 measured levels in insulators, which are less surely assigned, HSE06 gave a value for 7, and was 0.54 eV off on average (8% of the insulator's calculated gap), mostly too low. That missed our marks, but beat predicting no change between like cases. Against 36 measured valence offsets at insulators, HSE06 was 0.73 eV off on average (36% of their size), mostly too low. That missed our marks, but beat predicting no change between like cases. HSE06's isotropic hyperfine couplings were a median of 22% from 9 measured ones. That missed our marks, but beat predicting no change between like cases. For Si₃N₄ on the polar faces of Al₀.₂₅Ga₀.₇₅N, the HSE06 barrier for holes from Al₀.₂₅Ga₀.₇₅N into amorphous Si₃N₄, at its (0001) face, is 0.83 eV (19% of the latter layer's calculated gap) under one laboratory's measurement. For Si₃N₄ on the polar faces of Al₀.₂₅Ga₀.₇₅N, the HSE06 barrier for electrons from Al₀.₂₅Ga₀.₇₅N into amorphous Si₃N₄, at its (0001) face, is 0.70 eV (94%) over one laboratory's measurement. At the nitride's K centre (a dangling bond on Si with three N behind it), HSE06 had the neutral's spin on that Si, as measured, at 6 of 6 sites, and the measured negative U at 2 of 6 sites (with no value at 1). The mean of its two levels was 1.22 eV too low (27% of the gap). This is no independent check. "], "members": [{"member": "F", "note": "In HSE06 these two charges are never the lowest together. With the passivant: In charge +2 the atoms ended in different forms in HSE06 and r²SCAN, so part of their difference is one of structure.", "HSE06": 0.37, "HISS": 0.71, "TASK": -0.3, "r²SCAN": -0.23}, {"member": "O", "note": "In HSE06 these two charges are never the lowest together. In HSE06's charge +2 and 0 the passivant isn't bonded to O293, as it is in the rest. A level between the two sorts moves the passivant, which may have a barrier.", "HSE06": 2.98, "HISS": 3.44, "TASK": 2.75, "r²SCAN": 2.36}, {"member": "Si", "note": "In HSE06 these two charges are never the lowest together. In HSE06's charge +6, +4, +3, +2, +1 and −2 the passivant isn't bonded to Si293, as it is in the rest. A level between the two sorts moves the passivant, which may have a barrier. Bare: In HSE06 these atoms have left their sites in the clean stack, by up to 3.2 Å: in charge +5, +4, +3 and +2, Si293 and Ga149; in charge +1, Si293 and Ga120. The energies and levels of such a charge include that rearrangement. With the passivant: In HSE06 these atoms have left their sites in the clean stack, by up to 3.2 Å: in charge +6, +4, +3 and +2, Si293 and Ga149. The energies and levels of such a charge include that rearrangement. ", "HSE06": 2.61, "HISS": 2.7, "TASK": 2.03, "r²SCAN": 1.86}], "agreement": {"margin": 0.05, "HISS against HSE06": {"on_each_member's_sign": {"agree": 3, "disagree": 0}, "on_each_pair's_order": {"agree": 3, "disagree": 0}, "mean_difference": 0.297, "mean_absolute_difference_as_percent_of_the_mean_size": 14.9, "mean_absolute_difference_in_changes_between_members_as_percent_of_their_mean_size": 14.2}, "TASK against HSE06": {"on_each_member's_sign": {"agree": 2, "disagree": 1}, "on_each_pair's_order": {"agree": 3, "disagree": 0}, "mean_difference": -0.493, "mean_absolute_difference_as_percent_of_the_mean_size": 24.8, "mean_absolute_difference_in_changes_between_members_as_percent_of_their_mean_size": 16.9}, "r²SCAN against HSE06": {"on_each_member's_sign": {"agree": 2, "disagree": 1}, "on_each_pair's_order": {"agree": 3, "disagree": 0}, "mean_difference": -0.657, "mean_absolute_difference_as_percent_of_the_mean_size": 33.1, "mean_absolute_difference_in_changes_between_members_as_percent_of_their_mean_size": 5.7}}}, {"quantity": "the level +1/0 with the passivant, in eV over the valence edge of Al₀.₂₅Ga₀.₇₅N", "methods_and_checks": ["Plane-wave PAW DFT, with waves that fade out about a cutoff of 510 eV and end at 561, the one k-point (¼, ¼, ¼) and 0.01 eV of Gaussian smearing. The meta-GGA r²SCAN and the screened hybrid HSE06 each relaxed all the atoms, at a fixed lattice. The learned potential PET-MAD proposed the forms. Each defect is in its lowest held charge, and a group such as OH is whole unless a note says otherwise. A layer's band edges are calculated apart, in the same functional on a k-mesh, and lined up by the potential at its inner atoms. They are the bulk material's, and lack a thin layer's confinement, though a monolayer's are those of the lone sheet. A crystal's have r²SCAN's shift from spin–orbit coupling, which nothing else has, and a glass's lie in the tails of its bands. Against 10 measured activation energies of H₂'s reaction with dangling bonds and of the H's loss, with zero-point terms, HSE06 was 0.35 eV off on average (16% of their size). That missed our marks, but beat predicting no change between like cases. The others' mean misses were: HISS 0.36 eV (17%), r²SCAN 0.39 eV (18%). At the Si and Ge of a channel, its barriers counted from H₂ in the gas were on average 0.33 eV too low (21%), and its energies to free an H atom 0.48 eV too high (18%). Some of the measured barriers count from H₂ dissolved in the oxide, which could move that first error by 0.1 eV (6%) either way. Those are all in Si, SiGe, SiC or SiO₂, and no other material's, passivant's or step's energy was checked. r²SCAN's anharmonic X–H stretches were on average 2.6% from 12 measured ones, some of them on free surfaces. That failed our check, as it did no better between like cases than predicting no change. Against 10 measured levels of dangling bonds at Si and SiC under SiO₂, HSE06 was 0.58 eV off on average (28% of the gap). That failed our check, as it did no better between like cases than predicting no change. On Si its +1/0 levels were on average 0.31 eV too low (28%), and its 0/−1 levels 0.13 eV too high (12%). On SiC those of a C adatom over a second-layer C, which may not be the measured centre, were 2.01 eV too high (62%). On the hollow site, which was tried afterwards, its +1/0 level was 0.43 eV too low (13%), and its 0/−1 level 0.92 eV too high (28%). Against 46 measured levels of main-group defects in bulk crystals, placed in the middle of such stacks' channels, HSE06 gave a value for 43, and was 0.13 eV off on average (7% of the gap). That missed our marks, but beat predicting no change between like cases. Against 24 measured levels of transition metals placed likewise, HSE06 was 0.18 eV off on average (13% of the gap). That passed our check. Against 9 measured levels in insulators, which are less surely assigned, HSE06 gave a value for 7, and was 0.54 eV off on average (8% of the insulator's calculated gap), mostly too low. That missed our marks, but beat predicting no change between like cases. Against 36 measured valence offsets at insulators, HSE06 was 0.73 eV off on average (36% of their size), mostly too low. That missed our marks, but beat predicting no change between like cases. HSE06's isotropic hyperfine couplings were a median of 22% from 9 measured ones. That missed our marks, but beat predicting no change between like cases. For Si₃N₄ on the polar faces of Al₀.₂₅Ga₀.₇₅N, the HSE06 barrier for holes from Al₀.₂₅Ga₀.₇₅N into amorphous Si₃N₄, at its (0001) face, is 0.83 eV (19% of the latter layer's calculated gap) under one laboratory's measurement. For Si₃N₄ on the polar faces of Al₀.₂₅Ga₀.₇₅N, the HSE06 barrier for electrons from Al₀.₂₅Ga₀.₇₅N into amorphous Si₃N₄, at its (0001) face, is 0.70 eV (94%) over one laboratory's measurement. At the nitride's K centre (a dangling bond on Si with three N behind it), HSE06 had the neutral's spin on that Si, as measured, at 6 of 6 sites, and the measured negative U at 2 of 6 sites (with no value at 1). The mean of its two levels was 1.22 eV too low (27% of the gap). This is no independent check. "], "members": [{"member": "O", "note": "In HSE06 these two charges are never the lowest together. In HSE06's charge +2 and 0 the passivant isn't bonded to O293, as it is in the rest. A level between the two sorts moves the passivant, which may have a barrier.", "HSE06": 1.38, "HISS": 1.71, "TASK": 0.8, "r²SCAN": 0.82}, {"member": "Si", "note": "In HSE06 these two charges are never the lowest together. In HSE06's charge +6, +4, +3, +2, +1 and −2 the passivant isn't bonded to Si293, as it is in the rest. A level between the two sorts moves the passivant, which may have a barrier. Bare: In HSE06 these atoms have left their sites in the clean stack, by up to 3.2 Å: in charge +5, +4, +3 and +2, Si293 and Ga149; in charge +1, Si293 and Ga120. The energies and levels of such a charge include that rearrangement. With the passivant: In HSE06 these atoms have left their sites in the clean stack, by up to 3.2 Å: in charge +6, +4, +3 and +2, Si293 and Ga149. The energies and levels of such a charge include that rearrangement. ", "HSE06": 1.46, "HISS": 1.9, "TASK": 0.95, "r²SCAN": 0.94}], "agreement": {"margin": 0.05, "HISS against HSE06": {"on_each_member's_sign": {"agree": 2, "disagree": 0}, "on_each_pair's_order": {"agree": 1, "disagree": 0}, "mean_difference": 0.385, "mean_absolute_difference_as_percent_of_the_mean_size": 27.1, "mean_absolute_difference_in_changes_between_members_as_percent_of_their_mean_size": 137.5}, "TASK against HSE06": {"on_each_member's_sign": {"agree": 2, "disagree": 0}, "on_each_pair's_order": {"agree": 1, "disagree": 0}, "mean_difference": -0.545, "mean_absolute_difference_as_percent_of_the_mean_size": 38.4, "mean_absolute_difference_in_changes_between_members_as_percent_of_their_mean_size": 87.5}, "r²SCAN against HSE06": {"on_each_member's_sign": {"agree": 2, "disagree": 0}, "on_each_pair's_order": {"agree": 1, "disagree": 0}, "mean_difference": -0.54, "mean_absolute_difference_as_percent_of_the_mean_size": 38.0, "mean_absolute_difference_in_changes_between_members_as_percent_of_their_mean_size": 50.0}}}]}